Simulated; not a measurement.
{"formula": "MnGeO", "space_group": "Pmn2_1", "property": "relaxed structure and formation energy", "method": {"name": "r²SCAN", "program": "dft", "known_error": "On oxides and halides in our tests, it missed measured formation enthalpies by 0.07 eV per atom and volumes by 1% on average. Its competing phases and elements may have used any of our builds. Put on one zero, their energies agreed within 0.13 meV per atom in nine of ten, but about one magnetic run in fifty ended in another state."}, "notes": ["A learned potential took the relaxation's first steps, and DFT finished it. No distortion of lower symmetry was looked for, except any that an order of spins or orbitals brings, so the crystal may be unstable against one.", "The hull is built from a list of measured and predicted phases of these elements, in the same method. Most of those were relaxed by a learned potential and then loosely by DFT, which in a few left the potential's cell as it was.", "In our tests the cohesive energies of 22 transition metals missed by 0.4 eV per atom on average, and a compound carries its elements' errors in proportion.", "The states at the Fermi level are averaged over about 0.1 eV.", "Without a U, r²SCAN can turn an insulating oxide or halide with moments into a metal.", "r²SCAN can give a metal moments that are too large, or that the real one lacks, and can choose the wrong order.", "r²SCAN's large moments on Mn made several metals' volumes over 5% too large in our tests."], "structure": {"cell": {"a": 3.023, "b": 5.806, "c": 4.674}, "sites": [["Mn", "2a", 0, 0.1841, 0], ["Ge", "2a", 0, 0.6376, 0.096], ["O", "2a", 0, 0.8686, 0.7958]], "relaxed_in": "r²SCAN", "before_relaxation": {"source": "a calculated one from the Alexandria database", "space_group": "Pmn2_1", "cell": {"a": 3.122, "b": 6.01, "c": 4.836}, "sites": [["Mn", "2a", 0, 0.176, 0], ["Ge", "2a", 0, 0.639, 0.081], ["O", "2a", 0, 0.864, 0.7926]]}}, "values": {"formation_energy_eV_per_atom": -1.002, "energy_above_hull_meV_per_atom": 272, "cohesive_energy_eV_per_atom": 4.32, "band_gap_eV": 0.0, "states_at_fermi_level_per_eV_per_atom": 0.18, "unenhanced_sommerfeld_coefficient_mJ_per_K2_per_mol_of_atoms": 0.42, "density_g_per_cm3": 5.81, "volume_Å3_per_atom": 13.68, "magnetic_order": "antiferromagnetic", "kind_of_order_is_decided_in_this_method": true, "net_moment_μB_per_formula_unit": 0.0, "dimensions_of_bonding": 3, "is_polar": true, "nearest_neighbours_Å": {"Ge–O": 1.94, "Mn–O": 2.07}, "neighbours": {"Mn": "3 O at 2.07 Å, 3 Ge (2 at 2.63 and 1 at 2.67 Å) and 2 Mn at 3.02 Å", "Ge": "1 O at 1.94 Å and 3 Mn (2 at 2.63 and 1 at 2.67 Å)", "O": "1 Ge at 1.94 Å and 3 Mn at 2.07 Å [OGeMn₃ tetrahedron, angles 94 to 116°]"}, "shortest_distances_of_other_pairs_Å": {"Ge–Ge": 3.02}, "lowest_mixture_of_other_formulas": [{"formula": "MnO", "space_group": "I-4m2", "share_of_atoms": 0.667, "formation_energy_eV_per_atom": -1.911, "structure_is_from": "our own calculations"}, {"formula": "Ge", "share_of_atoms": 0.333}], "energy_above_that_mixture_meV_per_atom": 272}, "notes_on_the_results": {"notes": ["Through its 3 O, Mn shares corners with 6 Mn (Mn–O–Mn 94 to 116°). That count leaves out Ge.", "The formation energy is relative to antiferromagnetic δ-Mn (lower in r²SCAN than its usual form), diamond Ge and O₂ molecules.", "The MnO in the mixture lies 37 meV per atom below its usual form, which is in space group Fm-3m (COD 9006658).", "Another structure of this formula, one from Alexandria in space group Imm2, lies 9 meV per atom above the crystal.", "Its electrons could fill whole bands, but these overlap the next by at least 1.77 eV."]}, "run_times": {"relaxation_and_ground_state": ["The learned potential PET-OMat, first guess at the structure, which DFT may not use (6 atoms): 7 s on 4 vCPUs (AMD EPYC).", "r²SCAN single point, 8 runs (6 atoms, spin-polarised): from 8 s (96 k-points) to 35 s (1,056 k-points) on 4 vCPUs (AMD EPYC), summing to 2.7 min.", "r²SCAN single point, 10 runs (spin-polarised): from 7 s (12 atoms, 280 k-points, light settings) to 26 s (12 atoms, 528 k-points) on 16 vCPUs (AMD EPYC), summing to 2.0 min.", "r²SCAN relaxation, 4 runs (spin-polarised): from 13 s (6 atoms, 450 k-points, 7 steps) to 21 s (12 atoms, 252 k-points, 8 steps) on 16 vCPUs (AMD EPYC), summing to 66 s.", "r²SCAN single point with band energies (12 atoms, 528 k-points, bands at 242 k-points, spin-polarised): 37 s on 16 vCPUs (AMD EPYC).", "Together these used 72 vCPU-minutes."]}}